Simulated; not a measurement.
{"series": "added HX (3.1 per nm², or 1/2 for each (1×1) cell of the unreconstructed face), on Ge(100)-(2×1), with one H on each dimer atom", "what_changes": "the halogen X", "about": "These values are gathered from the members' own records, and the series may have further members that aren't given here. A pair of members is compared in the methods that have both. The methods disagree on it if two put it in opposite orders, each by more than any stated margin, and it's otherwise too close to tell if one is within that margin. Signs are counted likewise. A percentage is null where the mean size is within the margin. Agreement between methods doesn't show that they're right.", "quantities": [{"quantity": "the mean energy of HX(g) → HX(surface, split or whole), in eV", "methods_and_checks": ["r²SCAN+rVV10, on the lowest structures that a search on learned potentials and DFT's relaxations found. A mean or a change counts from the starting surface. RPBE, rev-vdW-DF2 and HSE06 are single points on the r²SCAN+rVV10 structures and lattice, and of those only rev-vdW-DF2 has dispersion. The cell keeps the untreated lattice, so a modified layer can be strained. Energies have no zero-point, thermal or spin–orbit terms, and none is a barrier. Against measurements, r²SCAN+rVV10 overbound atoms on metals by a mean 12% of their bonds (28% for halogens), where RPBE erred by 5%, and its shifts of levels were off by 38%. Both missed our marks. No binding energy was checked on a semiconductor."], "members": [{"member": "F", "note": "Back bonds broken in the cell: 2. Added atoms that lie beneath a neighbour, other than H on N, O or a halogen: 0. Still whole: 2 of the 4 HF.", "r²SCAN+rVV10": -0.5, "RPBE": -0.16, "rev-vdW-DF2": -0.42, "HSE06": -0.29}, {"member": "Cl", "note": "Back bonds broken in the cell: 4. Added atoms that lie beneath a neighbour: 0. Atoms other than H, N, O, S and halogens that lie over 1.2 Å from the starting places that they best match: 1 Ge (up to 4.3 Å; 1 lifted by over 1.5 Å, and at most 2.3). Still whole: 0 of the 4 HCl.", "r²SCAN+rVV10": -0.54, "RPBE": -0.09, "rev-vdW-DF2": -0.44, "HSE06": -0.3}], "agreement": {"margin": 0.03, "all methods": {"on_each_member's_sign": {"agree": 2, "disagree": 0}, "on_each_pair's_order": {"agree": 0, "disagree": 1}}, "RPBE against r²SCAN+rVV10": {"on_each_member's_sign": {"agree": 2, "disagree": 0}, "on_each_pair's_order": {"agree": 0, "disagree": 1}, "mean_difference": 0.395, "mean_absolute_difference_as_percent_of_the_mean_size": 76.0, "mean_absolute_difference_in_changes_between_members_as_percent_of_their_mean_size": 275.0}, "rev-vdW-DF2 against r²SCAN+rVV10": {"on_each_member's_sign": {"agree": 2, "disagree": 0}, "on_each_pair's_order": {"agree": 0, "disagree": 0, "too_close_to_tell": 1}, "mean_difference": 0.09, "mean_absolute_difference_as_percent_of_the_mean_size": 17.3, "mean_absolute_difference_in_changes_between_members_as_percent_of_their_mean_size": 50.0}, "HSE06 against r²SCAN+rVV10": {"on_each_member's_sign": {"agree": 2, "disagree": 0}, "on_each_pair's_order": {"agree": 0, "disagree": 0, "too_close_to_tell": 1}, "mean_difference": 0.225, "mean_absolute_difference_as_percent_of_the_mean_size": 43.3, "mean_absolute_difference_in_changes_between_members_as_percent_of_their_mean_size": 75.0}}}, {"quantity": "the rise of the vacuum level over the slab's inside, in eV", "methods_and_checks": ["r²SCAN+rVV10, on the lowest structures that a search on learned potentials and DFT's relaxations found. A mean or a change counts from the starting surface. RPBE, rev-vdW-DF2 and HSE06 are single points on the r²SCAN+rVV10 structures and lattice, and of those only rev-vdW-DF2 has dispersion. The cell keeps the untreated lattice, so a modified layer can be strained. Energies have no zero-point, thermal or spin–orbit terms, and none is a barrier. Against measurements, r²SCAN+rVV10 overbound atoms on metals by a mean 12% of their bonds (28% for halogens), where RPBE erred by 5%, and its shifts of levels were off by 38%. Both missed our marks. No binding energy was checked on a semiconductor. A rebuilt layer's shift of levels depends on the structure that its search ended in, which all the methods share. In 76 such layers a second search moved it by a mean 22% (0.24 eV) in r²SCAN+rVV10, and by up to 2 eV, with a change of sign. It moved 78 plain overlayers' shifts by a mean 4%, and seven of those by 0.05 to 0.5 eV."], "members": [{"member": "F", "r²SCAN+rVV10": 0.61, "RPBE": 0.57, "rev-vdW-DF2": 0.58, "HSE06": 0.63}, {"member": "Cl", "r²SCAN+rVV10": 0.84, "RPBE": 0.82, "rev-vdW-DF2": 0.82, "HSE06": 0.87}], "agreement": {"margin": 0.03, "all methods": {"on_each_member's_sign": {"agree": 2, "disagree": 0}, "on_each_pair's_order": {"agree": 1, "disagree": 0}}, "RPBE against r²SCAN+rVV10": {"on_each_member's_sign": {"agree": 2, "disagree": 0}, "on_each_pair's_order": {"agree": 1, "disagree": 0}, "mean_difference": -0.03, "mean_absolute_difference_as_percent_of_the_mean_size": 4.1, "mean_absolute_difference_in_changes_between_members_as_percent_of_their_mean_size": 8.7}, "rev-vdW-DF2 against r²SCAN+rVV10": {"on_each_member's_sign": {"agree": 2, "disagree": 0}, "on_each_pair's_order": {"agree": 1, "disagree": 0}, "mean_difference": -0.025, "mean_absolute_difference_as_percent_of_the_mean_size": 3.4, "mean_absolute_difference_in_changes_between_members_as_percent_of_their_mean_size": 4.3}, "HSE06 against r²SCAN+rVV10": {"on_each_member's_sign": {"agree": 2, "disagree": 0}, "on_each_pair's_order": {"agree": 1, "disagree": 0}, "mean_difference": 0.025, "mean_absolute_difference_as_percent_of_the_mean_size": 3.4, "mean_absolute_difference_in_changes_between_members_as_percent_of_their_mean_size": 4.3}}}]}